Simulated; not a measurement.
{"formula": "YCo2Al3", "space_group": "P6/mmm", "property": "orbital make-up of the electronic states", "method": {"name": "r²SCAN, with Löwdin's projections of the states", "program": "our DFT code", "known_error": "In our tests on 61 crystals, our DFT code and VASP agreed within 0.05 eV on a centre and 1 point on a share nine times in ten, but another choice of orbitals often changes a share by 10 to 60% of itself, and typically moves a centre by 0.1 eV, or by 0.3 for an early metal's d and 0.7 for a metal's p."}, "notes": ["Our DFT code projects the states on free atoms' orbitals, made orthogonal by Löwdin's method, and our own script averages over energy, so counts and shares are approximate.", "A shell's centre is the mean energy of the middle 80% of its filled states, over all its element's atoms, and its marks are the means around their 10% and 90% points. Its count includes its share of the bonds, so a formally empty shell has one too.", "Energies are from the Fermi level, and states are counted down to −12 eV, or −17 for Y 4d and Al 3p. A shell may have gaps between its marks, so its centre is a mean and needn't be a level. Weight in a distant band can pull a mark far out, and the centre too.", "Densities of states are of both spins, and are converged to about 5%, except beside narrow peaks and in dips. Those at the Fermi level are averaged over about 0.1 eV, so beside a steep edge they take in its tail.", "The rest of the states lies in shells that aren't named, such as most elements' outer s, or in no orbital, as between the atoms. Most metals' empty p shells aren't projected on, so their neighbours' counts and shares take in part of that weight.", "The d shell of Y is wide enough to take in part of the neighbours' states, so its weight in the filled states and at the Fermi level can be too high.", "The remaining notes are on the crystal's structure and ground state.", "r²SCAN puts the magnetic metals Cr, Fe and Co too low in energy beside many of their compounds, so one that has been made can seem unstable, most of all where that element is among its competing phases.", "r²SCAN can give a metal moments that are too large, or that the real one lacks, and can choose the wrong order."], "caution": "The crystal's structure or ground state is in some doubt; see the notes after the results.", "values": {"filled_shells": {"Y 4d": {"electrons_per_atom": 2.1, "centre_eV": -2.43, "lower_mark_eV": -6.2, "upper_mark_eV": -0.5}, "Co 3d": {"electrons_per_atom": 8.0, "centre_eV": -1.71, "lower_mark_eV": -3.2, "upper_mark_eV": -0.6}, "Al 3p": {"electrons_per_atom": 2.4, "centre_eV": -3.32, "lower_mark_eV": -7.0, "upper_mark_eV": -0.7}}, "states_at_the_fermi_level_per_eV_per_atom": 0.51, "mean_states_per_eV_per_atom_in_ranges_from_the_fermi_level": {"−1.5 to 0 eV": 1.08, "−0.3 to 0 eV": 0.5, "0 to 0.3 eV": 0.64, "0 to 1.5 eV": 0.51}, "shares_at_the_fermi_level_percent": {"Co 3d": 51, "Al 3p": 24, "Y 4d": 14, "the rest": 10}, "states_at_the_fermi_level_per_eV_per_atom_of_its_element": {"Y 4d": 0.44, "Co 3d": 0.78, "Al 3p": 0.24}}, "structure": {"cell": {"a": 9.028, "c": 4.002}, "sites": [["Y", "1a", 0, 0, 0], ["Y", "2d", "1/3", "2/3", 0.5], ["Co", "6l", 0.1802, 0.3604, 0], ["Al", "3f", 0.5, 0, 0], ["Al", "6k", 0.2953, 0, 0.5]], "relaxed_in": "r²SCAN", "starting_structure": "a guess, made by putting other elements into another crystal's structure, and relaxing or resizing it with learned potentials"}, "ground_state": {"method": "r²SCAN", "program": "our DFT code", "energy_above_hull_meV_per_atom": 56, "magnetic_order": "antiferromagnetic", "kind_of_order_is_decided_in_this_method": false}, "notes_on_the_results": {"notes": ["Within 1.5 eV of the Fermi level the density of states, per eV and atom and averaged over about 0.1 eV, is highest (1.73) at −0.95 eV. It stays above half of that from −2.88 to −0.53 eV, which reaches beyond those 1.5 eV. Within 1.5 eV of the Fermi level it is lowest (0.36) at the upper end of that range.", "The remaining notes are on the crystal's structure and ground state.", "The magnetic order is undecided, since the lowest states are too close to rank with confidence."]}, "run_times": {"this_property": ["Our DFT code, r²SCAN single point with density of states (36 atoms, 5×5×5 k-mesh, 9×9×9 k-mesh for the density of states, spin-polarised): 3.8 min on 16 vCPUs (AMD EPYC)."]}}